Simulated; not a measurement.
{"molecule": "P(OEt)2", "what": "The cross section and rate for the ionisation of diethoxophosphorus by electrons, with its polarisability, in the gas", "formula": "C4H10O2P", "ligands": {"OEt": "ethoxo"}, "about": "Each species is calculated as one molecule in vacuum, in its lowest form found. Molecules are chosen to fill series, and some have never been made.", "series": ["The ions of M(OEt)2, in the gas", "The ions of PX2, in the gas", "The ions of P(OEt)ₙ, in the gas"], "method": {"structure": "The lowest form found of the neutral, a doublet, from starts that the learned potential OrbMol-v2 proposed. It was relaxed in ωB97X-D3(BJ), in PySCF.", "cross_section": "The binary-encounter-Bethe (BEB) model of Kim and Rudd (Phys. Rev. A 50, 3954), a formula with no fitted constant, on the binding and kinetic energies of Hartree–Fock orbitals from PySCF 2.15.1. Those are in def2-TZVP. The level with the largest share (96%) of the orbital that ωB97X-D3(BJ)'s ion lacks is moved to ωB97M-V's vertical ionisation energy, as is any that lies above that, and the others keep Hartree–Fock's energies, which are often too deep. The rates depend strongly on those levels, so they're rougher than the peak. It's the total over all the ions that a collision gives, but leaves out excitation followed by autoionisation. Orbitals of like energies are listed together. Atoms beyond Ne have that basis uncontracted, and SBKJC core potentials, after Huo and Kim (Chem. Phys. Lett. 319, 576). Ionisation from those cores is left out.", "on_G₀W₀'s_levels": "The same sum, on ωB97X-D3(BJ)'s orbitals in that basis, with their binding energies from PySCF's G₀W₀ (density-fitted, by analytic continuation), and with no level moved. Each estimates a band of the photoelectron spectrum, without spin–orbit coupling, though beyond about 20 eV a real band often breaks up into satellites. Levels that DFT puts deeper than 40 eV only keep DFT's energies, and are marked so. A level's make-up is Löwdin's, in the free atoms' orbitals. Each spin has levels of its own, which only roughly stand for the ion's multiplets.", "dipole_and_polarisability": "ωB97M-V without its VV10 term, in PySCF, with all electrons in x2c-TZVPPall and diffuse functions. The polarisability is the electronic part alone, from the dipole in small static fields."}, "checks_against_measurements": ["On 13 measured peak cross sections of main-group molecules (etchants, CO2 and halides of Si, Ga, Ge and Sn), BEB on Hartree–Fock's levels is off by a mean of 1.54 Å² (20.6%), and it misses the limits that were set beforehand (20% in values, 50% in their differences, and 85% of those with the right sign). Its mean signed error is -9.8%, and its largest is 3.71 Å². Its differences between related molecules are 38% off, and 10 of the 11 that are clearly not zero have the right sign. On those 13, BEB on G₀W₀'s levels is off by 22.7%, and misses the limits too. On 7 more (alcohols, oxides of nitrogen and C2H2), which are too few to judge, the two are off by 12.5% and 20.6%, or 16.1% and 19.5% with a rough value for SiMe4.", "The rates, and the cross sections away from the peak, aren't checked.", "On 240 measured photoelectron bands up to 20 eV, of 50 small closed-shell molecules with no metal (matched in order), G₀W₀ is off by a mean of 0.24 eV (1.6%) and at most 1.0 eV, which passes the limit of 3% that was set beforehand. On 58 measured first bands of closed shells, many with heavy atoms, G₀W₀ is off by a mean of 0.15 eV (1.3%) and at most 0.5 eV, which passes the limit of 3% that was set beforehand. Radicals' aren't checked.", "On 16 measured polarisabilities (of hydrides, halides, three metallocenes and OsO4), ωB97M-V is off by a mean of 0.31 Å³ (3.6%), which passes the limit of 6% that was set beforehand, as do its trends. It had no case like this one, so this counts as unchecked."], "vertical_ionisation_energy_eV": {"ωB97M-V": 7.24, "PBE0-D3(BJ)": 7.45, "r²SCAN-D4": 7.43, "B2GP-PLYP-D3(BJ)": 7.31, "CCSD(T)": 7.33}, "Hartree–Fock_orbitals_[binding_eV,kinetic_eV,electrons]": [[8.5, 28.3, 1, "moved to the ionisation energy"], [10.8, 36.6, 1], [11.8, 44.0, 1], [12.4, 51.0, 2], [13.0, 35.9, 2], [13.2, 44.6, 1], [13.4, 39.9, 1], [13.9, 39.1, 2], [14.4, 36.8, 2], [14.8, 32.0, 2], [14.9, 35.9, 2], [15.2, 28.6, 1], [15.5, 28.8, 1], [16.1, 44.9, 3], [16.5, 39.5, 1], [17.6, 32.8, 2], [18.4, 31.6, 2], [18.7, 42.2, 2], [20.7, 39.1, 1], [21.4, 37.8, 1], [23.2, 38.3, 3], [23.6, 36.7, 1], [27.9, 38.4, 4], [36.8, 70.9, 2], [37.9, 64.3, 2], [306.3, 436.0, 8], [559.6, 794.4, 4]], "BEB_cross_section_Å²": {"8 eV": 0.117, "10 eV": 0.43, "12 eV": 0.764, "15 eV": 1.82, "20 eV": 5.01, "30 eV": 10.3, "50 eV": 15.0, "70 eV": 16.2, "100 eV": 16.1, "200 eV": 13.0, "500 eV": 7.76, "1000 eV": 4.73}, "its_peak": {"eV": 80, "Å²": 16.3}, "BEB_rate_coefficient_for_Maxwellian_electrons_m³_per_s": {"kT = 2 eV": {"value": 5.4e-16, "with_the_methods'_highest_and_lowest_ionisation_energies": [4.8e-16, 5.4e-16]}, "kT = 3 eV": {"value": 3.3e-15, "with_the_methods'_highest_and_lowest_ionisation_energies": [3.1e-15, 3.3e-15]}, "kT = 5 eV": {"value": 2e-14, "with_the_methods'_highest_and_lowest_ionisation_energies": [1.9e-14, 2e-14]}, "kT = 10 eV": {"value": 1e-13, "with_the_methods'_highest_and_lowest_ionisation_energies": [1e-13, 1e-13]}}, "on_G₀W₀'s_levels": {"G₀W₀_levels_[binding_eV,kinetic_eV,electrons,make-up]": [[7.6, 29.9, 1, "78% P 3p"], [10.1, 45.9, 1, "48% O 2p, 20% P 3s"], [10.7, 49.7, 1, "54% O 2p"], [11.1, 56.9, 2, "70% O 2p"], [12.1, 35.9, 2, "27% C 2p, 24% H 1s"], [12.1, 46.2, 1, "38% O 2p, 33% C 2p"], [12.4, 42.6, 1, "38% C 2p, 28% O 2p"], [12.9, 42.6, 2, "38% C 2p, 29% O 2p"], [13.4, 35.6, 2, "46% C 2p, 31% H 1s"], [13.9, 33.6, 4, "47% C 2p, 32% H 1s"], [14.5, 30.5, 2, "47% C 2p, 29% H 1s"], [14.7, 42.3, 3, "46% C 2p, 36% O 2p"], [15.1, 39.5, 1, "45% C 2p, 33% O 2p"], [16.2, 30.6, 2, "55% C 2p, 23% H 1s"], [16.8, 29.3, 2, "52% C 2p, 21% H 1s"], [17.2, 42.1, 2, "43% O 2p, 33% C 2p"], [18.9, 38.6, 1, "27% O 2p, 27% C 2p"], [19.1, 38.2, 1, "26% C 2p, 21% O 2p"], [21.0, 39.2, 4, "30% C 2s, 26% H 1s"], [24.6, 39.5, 4, "51% C 2s, 24% H 1s"], [31.1, 71.2, 2, "67% O 2s"], [32.1, 63.5, 2, "62% O 2s"], [280.3, 435.5, 8, "99% C 1s", "DFT's"], [523.3, 793.8, 4, "100% O 1s", "DFT's"]], "BEB_cross_section_Å²": {"8 eV": 0.0558, "10 eV": 0.33, "12 eV": 0.789, "15 eV": 2.37, "20 eV": 6.24, "30 eV": 12.2, "50 eV": 17.2, "70 eV": 18.4, "100 eV": 18.0, "200 eV": 14.5, "500 eV": 8.56, "1000 eV": 5.2}, "its_peak": {"eV": 76, "Å²": 18.4}, "BEB_rate_coefficient_for_Maxwellian_electrons_m³_per_s": {"kT = 2 eV": 5.4e-16, "kT = 3 eV": 3.7e-15, "kT = 5 eV": 2.3e-14, "kT = 10 eV": 1.2e-13}, "agreement": "Its first level, at 7.57 eV, is 5% above ωB97M-V's vertical ionisation energy. Its peak is 13% above that on Hartree–Fock's levels, and its rate at kT = 3 eV is 14% above theirs."}, "in_ωB97M-V": {"dipole_moment_D": 2.27, "mean_polarisability_Å³": 13.0}, "atoms_in_ωB97X-D3(BJ)_Å": "P 0.000 0.000 0.000; C -0.048 3.209 -2.316; C -0.315 2.444 -1.036; O 0.154 1.095 -1.197; H -0.576 2.745 -3.163; H 1.029 3.219 -2.544; H -0.394 4.250 -2.217; H -1.393 2.431 -0.799; H 0.208 2.903 -0.179; C -3.944 -0.270 -0.204; C -2.538 -0.352 -0.763; O -1.605 -0.030 0.282; H -4.070 -0.975 0.632; H -4.156 0.745 0.166; H -4.679 -0.518 -0.986; H -2.316 -1.365 -1.140; H -2.403 0.352 -1.603", "run_times": ["ωB97X-D3(BJ) relaxations of a neutral species, with its vibrations, and its single points in four functionals and with spin–orbit coupling, and its ions at that structure, its Hartree–Fock orbitals and its dipole in small fields, in PySCF (17 atoms): 590 s on 8 vCPUs (AMD EPYC).", "ωB97X-D3(BJ) single points of a neutral and its cation, with the neutral's Hartree–Fock orbitals and G0W0 levels, in PySCF (17 atoms): 139 s on 8 vCPUs (Intel Xeon)."]}